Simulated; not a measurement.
{"formula": "SrSi6", "space_group": "Cmcm", "property": "surface energy and work function", "of": {"face": "(1 0 0)", "termination": "SrSi6, with SrSi6 at 2.24 Å beneath it as cut"}, "method": {"name": "r²SCAN on a slab", "program": "dft", "known_error": "In our r²SCAN tests, work functions were 0.2 eV too low on average and up to 0.7 (37 faces of 16 crystals), and five elements' mean surface energies within 21% of measurement; compounds' are untested."}, "notes": ["The surface stress is rough: in our test on one face of a metal, it went from 0.8 to 1.9 N/m with the mesh and the thickness.", "The cut breaks 19.9 Sr–Si (3.35 to 3.54 Å) and 9.9 Si–Si (2.41 to 2.45 Å) bonds per nm², for the two new faces together.", "The slab is bare and stoichiometric. A learned potential (PET-OMat) chose its cut and starting positions, from which r²SCAN relaxed it. A reconstruction may have been missed, and no other thickness was tried."], "values": {"surface_energy_J_per_m2": 0.84, "work_function_eV": 3.81, "tensile_surface_stress_averaged_over_directions_N_per_m": -1.5, "outer_atoms_move_out_from_slab_middle_A": {"Sr": 0.23, "Si": {"least": -0.42, "greatest": -0.04}}}, "structure": {"cell": {"a": 4.471, "b": 10.272, "c": 11.758}, "sites": [["Sr", "4c", 0, 0.227, 0.25], ["Si", "8f", 0, 0.0581, 0.6479], ["Si", "8f", 0, 0.2533, 0.5383], ["Si", "8f", 0, 0.4774, 0.5998]], "relaxed_in": "r²SCAN", "starting_structure": "a calculated one from the Materials Project", "slab": {"atoms": 70, "thickness_A": 11.2, "surface_cell": {"a": 10.27, "b": 11.76, "gamma": 90.0}}}, "ground_state": {"method": "r²SCAN", "program": "dft", "energy_above_hull_meV_per_atom": 105, "magnetic_order": "none"}, "run_times": {"this_property": ["The learned potential PET-OMat, first guess at the structure, which DFT may not use (14 atoms): 8 s on 4 vCPUs (AMD EPYC).", "The learned potential PET-OMat, screening and relaxations of candidate slabs, 3 runs (at most 112 atoms): from 26 s (1 face) to 4.5 min (14 faces) on 16 vCPUs, summing to 5.4 min.", "r²SCAN relaxation in a fixed cell, 4 runs (cell with vacuum): from 27 s (28 atoms, 35 k-points, 6 steps) to 57 s (42 atoms, 28 k-points, 8 steps) on 16 vCPUs (AMD EPYC), summing to 3.1 min.", "r²SCAN single point, 7 runs: from 22 s (14 atoms, 800 k-points) to 45 s (28 atoms, 420 k-points) on 16 vCPUs (AMD EPYC), summing to 4.3 min.", "Together these used 3.4 vCPU-hours.", "These runs were for 4 cuts of its faces together."]}}